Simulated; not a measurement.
{"formula": "C2Cl6", "space_group": "Pnma", "property": "electric field gradients and quadrupole couplings", "method": {"name": "r²SCAN+rVV10", "program": "dft", "known_error": "In our tests on 74 crystals, 83 quadrupole couplings of various elements lay typically 10% from the measured ones, and within 25% four times in five, though small ones can be far off."}, "notes": ["The gradients are for atoms at rest. Vzz is the tensor's principal value of largest size. A coupling is the size of eQVzz/h, for the isotope's tabulated quadrupole moment Q (Stone, IAEA, INDC(NDS)-0833, 2021). A site's number counts its element's sites in the structure's order.", "The remaining notes are on the crystal's structure and ground state.", "In a crystal of molecules, the gap in r²SCAN+rVV10 was typically 35 to 45% narrower than by G₀W₀ in our tests."], "structure": {"cell": {"a": 11.107, "b": 9.961, "c": 6.274}, "sites": [["C", "4c", 0.1091, 0.25, 0.2142], ["C", "4c", 0.1428, 0.25, 0.9693], ["Cl", "4c", 0.0086, 0.25, 0.8154], ["Cl", "4c", 0.2422, 0.25, 0.3688], ["Cl", "8d", 0.024, 0.1042, 0.2731], ["Cl", "8d", 0.2283, 0.1048, 0.9087]], "relaxed_in": "r²SCAN+rVV10", "starting_structure": "a measured one from the Crystallography Open Database"}, "values": {"sites": {"C1": {"Vzz_1e21_V_per_m2": -1.78, "asymmetry": 0.02}, "C2": {"Vzz_1e21_V_per_m2": -1.81, "asymmetry": 0.06}, "Cl1": {"Vzz_1e21_V_per_m2": 40.5, "asymmetry": 0.03, "Vzz_axis": "towards a neighbouring C", "isotope": "35Cl", "quadrupole_coupling_size_MHz": 80.0, "highest_NQR_line_MHz": 40.0}, "Cl2": {"Vzz_1e21_V_per_m2": 40.7, "asymmetry": 0.01, "Vzz_axis": "towards a neighbouring C", "isotope": "35Cl", "quadrupole_coupling_size_MHz": 80.4, "highest_NQR_line_MHz": 40.2}, "Cl3": {"Vzz_1e21_V_per_m2": 40.7, "asymmetry": 0.01, "Vzz_axis": "towards a neighbouring C", "isotope": "35Cl", "quadrupole_coupling_size_MHz": 80.4, "highest_NQR_line_MHz": 40.2}, "Cl4": {"Vzz_1e21_V_per_m2": 40.8, "asymmetry": 0.02, "Vzz_axis": "towards a neighbouring C", "isotope": "35Cl", "quadrupole_coupling_size_MHz": 80.6, "highest_NQR_line_MHz": 40.3}}}, "ground_state": {"method": "r²SCAN+rVV10", "program": "dft", "energy_above_hull_meV_per_atom": 0, "magnetic_order": "none"}, "notes_on_the_results": {"notes": ["By Löwdin's projections, Cl2's p orbital along the axis of Vzz holds 1.21 electrons, and the two across it 1.94 each on average; Cl3's p orbital along the axis of Vzz holds 1.21 electrons, and the two across it 1.94 each on average; Cl4's p orbital along the axis of Vzz holds 1.21 electrons, and the two across it 1.94 each on average. These counts move charge from anions to cations, so they compare only between sites with like neighbours, and to about 0.03 electron. In our tests such counts followed large changes of a gradient, but not always those of about 10%."]}, "run_times": {"this_property": ["r²SCAN+rVV10 single point with electric field gradients (32 atoms, 60 k-points): 12 s on 16 vCPUs (AMD EPYC).", "r²SCAN+rVV10 single point (32 atoms, 60 k-points): 23 s on 16 vCPUs (Intel Xeon).", "Together these used 9.3 vCPU-minutes."]}}